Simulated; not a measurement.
{"subject": "a clean grain boundary", "material": "Ir (fcc)", "boundary": "Σ11 (332)[1-10] symmetric tilt boundary", "method": "Plane-wave PAW DFT in our DFT code, at 0 K, without vibrations or spin–orbit coupling. The cell is a periodic bicrystal of 60 atoms, with two equivalent boundaries about 13 Å apart. r²SCAN relaxed its atoms (to 0.01 eV/Å, from a shaken start in place of the program's test for saddles) and its third vector, with the other two held at r²SCAN's bulk lattice. The boundary's energy is the bicrystal's excess over the perfect crystal, on the same k-points in the plane. The work of separation is the energy to part one boundary into two faces in the same repeat, so it has no plastic work and no larger reconstruction. The faces are as the cut leaves them, and may keep part of the boundary. r²SCAN relaxed the faces on a coarser mesh, and their energy is on the bicrystal's. The values in PBEsol and RPBE are single points on r²SCAN's structures, scaled evenly to each method's own bulk volume. The bicrystal's mesh has 96 k-points, a Gaussian smearing of 0.15 eV is extrapolated to none, and the smooth cutoff's middle is 570 eV in r²SCAN, 450 eV in PBEsol and 450 eV in RPBE. The search for lower electronic states was on for these energies.", "search": "Potentials only proposed the structures. 2,169 trials, many with annealing, varied the grains' slide and the boundary's number of atoms, in repeats of up to 2 coincidence cells. Most ran on the learned potential NEP89, and the learned potential PET-MAD ranked the best. The first two searches, which were independent, ended on the same energy. r²SCAN relaxed 3 candidates, and this is the lowest that ended soundly, or the simplest within 0.003 J/m² plus 0.7% of it. The cut is the weakest that the potential found among 45 flat and wavy ones.", "lab_check": "This sort missed its lab check, of clean boundaries in metals. The median of three of our higher-energy boundaries stood for a polycrystal. The energies were measured hot, and ours are at 0 K. Works of separation are unchecked.", "our_tests": "These are of samples from all our crystals. Of 62 boundaries searched again, about three times as long and from other seeds, 4 fell by 3 to 5% in energy and no other by over 1%. In 30, grains 1.7 times as thick changed the energy by 1.3% on average (at most 6.5%), and the excess volume by 0.03 Å (10% of its mean). Relaxing 13 again, with no symmetry and the program's own tolerances and test for saddles, left 12 within 0.5%, while one grain of the other transformed. On six, VASP's r²SCAN was within 3% of our DFT code's in the work of separation, and in the energy within 4%, or 0.003 J/m² for a twin of 0.02.", "geometry": {"relation": "The upper grain is the lower one turned by 180° about the boundary's normal.", "disorientation_deg": 50.5, "lower_grain's_directions": {"x": "[1-10]", "y": "[11-3]"}, "r²SCAN_lattice_constants_A": [3.845, 3.845, 3.845], "in_series": ["symmetric tilt about [1-10], at 129.5° (the tilt angle, which is 0° on (001))", "the misorientation of the (113) twin, on other planes through [1-10], at 90.0° (the plane's inclination to (113))"]}, "boundary_energy_J_m2": {"r²SCAN": 1.451, "PBEsol": 1.554, "RPBE": 1.314}, "work_of_separation_J_m2": {"r²SCAN": 4.09, "PBEsol": 4.35, "RPBE": 3.28}, "agreement": "The methods agree on the sign of the boundary's energy, and span 17% of r²SCAN's value. The methods agree on the sign of the work of separation, and span 26% of r²SCAN's value.", "r²SCAN_form": {"about": "A bond joins atoms within 3.28 Å. An atom is disturbed if its nearest shells, of twelve or more atoms, lie, as a root mean square, over a tenth of the shortest bond from their places in either grain. A hole's radius is the distance from its middle to the nearest nucleus. Counts are for one boundary.", "excess_volume_A3_per_A2": 0.28, "repeat_in_coincidence_cells": 1, "repeat's_area_A2": 34.7, "the_boundary's_plane_is": "a glide plane", "disturbed_atoms_per_nm2": 34.6, "net_bonds_missing_per_nm2": 17.3, "bonds_cut_in_separation_per_nm2": 34.6, "shortest_distances_A": {"bicrystal": {"Ir–Ir": 2.52}, "bulk": {"Ir–Ir": 2.72}}, "roomiest_hole's_radius_A": {"bicrystal": 2.18, "bulk": 1.92}}, "r²SCAN_sites": {"about": "The 6 most disturbed of the boundary's unlike sites, and then the bulk's.", "columns": ["element", "height_over_the_boundary_A", "in_each_repeat", "bonds", "shortest_bond_A", "mean_bond_A", "voronoi_volume_A3", "bader_charge_e"], "rows": [["Ir", 1.86, 2, 11, 2.69, 2.76, 15.9, 0.0], ["Ir", 1.62, 2, 12, 2.61, 2.72, 14.2, -0.04], ["Ir", 0.52, 2, 10, 2.52, 2.65, 14.4, -0.01], ["Ir", 1.2, 2, 10, 2.52, 2.7, 15.6, -0.01], ["Ir", 2.45, 2, 11, 2.63, 2.7, 14.8, -0.02], ["Ir", 0.59, 2, 12, 2.65, 2.77, 15.2, 0.01], ["Ir", "bulk", null, 12, 2.72, 2.72, 14.2, 0.0]]}, "r²SCAN_other_forms": [{"repeat_in_coincidence_cells": 1, "boundary_energy_J_m2": 1.631, "excess_volume_A3_per_A2": 0.26}, {"repeat_in_coincidence_cells": 1, "boundary_energy_J_m2": 1.662, "excess_volume_A3_per_A2": 0.28}], "r²SCAN_structure": {"about": "The relaxed bicrystal, in Cartesian Å. One boundary lies at z = 12.57, and the other at about 0.", "cell": [[2.719, 0.0, 0.0], [0.0, 12.752, 0.0], [0.0, 0.0, 25.144]], "atoms": ["Ir 2.04 1.43 0.52", "Ir 0.68 3.78 0.59", "Ir 2.04 5.97 1.20", "Ir 0.68 8.43 1.62", "Ir 2.04 10.77 1.86", "Ir 0.68 0.26 2.45", "Ir 2.04 2.64 2.81", "Ir 0.68 4.92 3.23", "Ir 2.04 7.23 3.62", "Ir 0.68 9.60 4.00", "Ir 2.04 11.86 4.47", "Ir 0.68 1.46 4.84", "Ir 2.04 3.78 5.29", "Ir 0.68 6.09 5.68", "Ir 2.04 8.43 6.02", "Ir 0.68 10.70 6.55", "Ir 2.04 0.28 6.89", "Ir 0.68 2.60 7.28", "Ir 2.04 4.91 7.73", "Ir 0.68 7.27 8.10", "Ir 2.04 9.53 8.57", "Ir 0.68 11.90 8.95", "Ir 2.04 1.46 9.34", "Ir 0.68 3.74 9.77", "Ir 2.04 6.12 10.12", "Ir 0.68 8.36 10.72", "Ir 2.04 10.70 10.95", "Ir 0.68 0.40 11.37", "Ir 2.04 2.60 11.98", "Ir 0.68 4.94 12.05", "Ir 0.68 11.32 13.09", "Ir 2.04 8.97 13.16", "Ir 0.68 6.78 13.77", "Ir 2.04 4.32 14.19", "Ir 0.68 1.98 14.43", "Ir 2.04 12.49 15.02", "Ir 0.68 10.11 15.38", "Ir 2.04 7.84 15.81", "Ir 0.68 5.52 16.19", "Ir 2.04 3.15 16.57", "Ir 0.68 0.89 17.04", "Ir 2.04 11.29 17.41", "Ir 0.68 8.97 17.86", "Ir 2.04 6.66 18.25", "Ir 0.68 4.33 18.60", "Ir 2.04 2.05 19.12", "Ir 0.68 12.47 19.46", "Ir 2.04 10.16 19.85", "Ir 0.68 7.84 20.30", "Ir 2.04 5.48 20.67", "Ir 0.68 3.22 21.14", "Ir 2.04 0.85 21.52", "Ir 0.68 11.29 21.91", "Ir 2.04 9.01 22.34", "Ir 0.68 6.64 22.70", "Ir 2.04 4.40 23.29", "Ir 0.68 2.06 23.52", "Ir 2.04 12.35 23.94", "Ir 0.68 10.15 24.55", "Ir 2.04 7.81 24.62"]}, "run_times": ["search for the boundary's low forms, on the learned potential NEP89 (in LAMMPS) and the learned potential PET-MAD, 2 runs: 317 to 876 s each on 16 vCPUs (AMD EPYC).", "r²SCAN relaxation of the bulk, in our DFT code (1 atoms): 14 s on 16 vCPUs (AMD EPYC).", "r²SCAN relaxation of one form of the boundary, with single points of it and of the perfect crystal, in our DFT code, 3 runs (58 to 60 atoms): 162 to 246 s each on 16 vCPUs (AMD EPYC).", "r²SCAN single points of the bicrystal and the perfect crystal, in our DFT code, 3 runs (31 to 58 atoms): 967 to 3,104 s each on 16 vCPUs (AMD EPYC, Intel Xeon).", "search for the weakest cut, on the learned potential PET-MAD (60 atoms): 43 s on 16 vCPUs (AMD EPYC).", "r²SCAN relaxation and single point of the cleaved cell, in our DFT code (60 atoms): 1,089 s on 16 vCPUs (AMD EPYC).", "PBEsol relaxation of the bulk, in our DFT code (1 atoms): 16 s on 16 vCPUs (AMD EPYC).", "PBEsol single points of the bicrystal and the perfect crystal, in our DFT code (31 atoms): 372 s on 16 vCPUs (AMD EPYC).", "PBEsol single point of the cleaved cell, in our DFT code (60 atoms): 391 s on 16 vCPUs (AMD EPYC).", "RPBE relaxation of the bulk, in our DFT code (1 atoms): 12 s on 16 vCPUs (AMD EPYC).", "RPBE single points of the bicrystal and the perfect crystal, in our DFT code (31 atoms): 398 s on 16 vCPUs (AMD EPYC).", "RPBE single point of the cleaved cell, in our DFT code (60 atoms): 402 s on 16 vCPUs (AMD EPYC)."]}